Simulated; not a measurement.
{"series": "The residual resistivity of aluminides with P on sites of Al, about 6 for each 100 of all the crystal's sites", "what_changes": "the host", "about": "These values are gathered from the members' own records, and the series may have further members that aren't given here. A pair of members is compared in the methods that have both. The methods disagree on it if two put it in opposite orders, each by more than any stated margin, and it's otherwise too close to tell if one is within that margin. Signs are counted likewise. A percentage is null where the mean size is within the margin. Agreement between methods doesn't show that they're right.", "quantities": [{"quantity": "the residual resistivity, in µΩ·cm", "methods_and_checks": ["The Kubo–Greenwood formula on plane-wave DFT in VASP, with our own extrapolation from an added scattering rate η to none, in three random supercells of about 200 sites, with their atoms at rest after relaxations by a learned potential and then PBEsol. The cells' scatter leaves a value unsure by several per cent or more, in all the methods alike, so close members' order is unsure. We didn't calculate whether a crystal would hold so much disorder. We compared about 680 of our results with about 3 defects for each 100 sites, in PBEsol, with the dilute limit by another method and program, which they needn't match exactly. In hosts with ample carriers, about 530 defects with no spin gave a median of 0.99 times that limit, with four fifths between 0.78 and 1.22 times, and all between 0.3 and 2.5. Another 70 weak scatterers, whose limit is under 5 µΩ·cm, gave 0.8 to 2.3 times, and 34 that were run with spin 0.2 to 1.9. In semimetals and other hosts with few carriers, 46 gave 0.1 to 3.3 times. That leaves out the cases that we call unresolved and ten whose guests lay in another place, and no larger amount was compared. The functionals share these errors, so their spread is no bound on them. This method narrowly passed its lab check on crystals. r²SCAN (or PBEsol, for three with moments) was off by a factor of 1.32 on average, where our limit for passing is 1.35, against the measured residual resistivities of 21 crystals with 2 to 26% of vacancies or solutes. It gave 0.6 to 1.3 times the measured value, but 3.5 times for one nitride whose perfect crystal is unstable. It put in the right order all ten pairs that differ only in amount, and whose measured values differ by over 20%. None had interstitials or exchanged atoms, and none was of NiAl, TiN, Ru, Mo, Rh or Ir."], "members": [{"member": "Al3Sc (L12), with 5.8 for each 100 of all its sites, which is 8% of its Al sites", "r²SCAN": 40.6, "PBEsol": 40.1, "LDA": 40.3}, {"member": "CuAl2 (θ phase), with 6.2 for each 100 of all its sites, which is 9% of its Al sites", "r²SCAN": 27.8, "PBEsol": 25.4, "LDA": 25.0}, {"member": "NiAl (CsCl type), with 6.1 for each 100 of all its sites, which is 12% of its Al sites", "r²SCAN": 22.7, "PBEsol": 22.6, "LDA": 22.4}, {"member": "RuAl (CsCl type), with 6.1 for each 100 of all its sites, which is 12% of its Al sites", "r²SCAN": 10.2, "PBEsol": 9.6, "LDA": 9.6}], "agreement": {"margin": 2.0, "all methods": {"on_each_member's_sign": {"agree": 4, "disagree": 0}, "on_each_pair's_order": {"agree": 6, "disagree": 0}}, "PBEsol against r²SCAN": {"on_each_member's_sign": {"agree": 4, "disagree": 0}, "on_each_pair's_order": {"agree": 6, "disagree": 0}, "mean_difference": -0.9, "mean_absolute_difference_as_percent_of_the_mean_size": 3.6, "mean_absolute_difference_in_changes_between_members_as_percent_of_their_mean_size": 7.3}, "LDA against r²SCAN": {"on_each_member's_sign": {"agree": 4, "disagree": 0}, "on_each_pair's_order": {"agree": 6, "disagree": 0}, "mean_difference": -1.0, "mean_absolute_difference_as_percent_of_the_mean_size": 3.9, "mean_absolute_difference_in_changes_between_members_as_percent_of_their_mean_size": 8.1}}}]}